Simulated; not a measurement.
{"formula": "CeThPu2N4", "space_group": "P2/m", "property": "band gap", "method": {"name": "HSE06, without phonons or spin–orbit coupling", "program": "dft", "known_error": "In our tests HSE06 left no gap in two magnets that are measured to have one of about 1 eV or more."}, "notes": ["The calculation keeps the crystal's symmetry, so it could miss a gap that needs orbitals or charges to order, or atoms to pair.", "The remaining notes are on the crystal's structure and ground state.", "r²SCAN leaves the 4f electron of trivalent Ce at the Fermi level, which can make an insulator a metal. A partly filled 4f shell has several states in r²SCAN, and a calculation can end in one that is up to 0.1 eV per atom above the lowest.", "A partly filled 5f shell has several states in r²SCAN, and a calculation can end in one that is up to 0.1 eV per atom above the lowest, with another gap and another ranking of the magnetic orders. In our tests, r²SCAN's volumes for metals with moments on plutonium ran from 6% too small to 10% too large.", "The ground state's moments on plutonium are the spins alone, without the orbital moments that spin–orbit coupling brings. The real moments on plutonium, and their order, may be quite different, and in many such metals they vanish.", "DFT can miss strong correlation in the 5f bands of plutonium, so the real states at the Fermi level may be quite different.", "r²SCAN can give a metal moments that are too large, or that the real one lacks, and can choose the wrong order."], "caution": "Some of these results are doubtful; see the notes after them.", "values": {"band_gap_eV": 0.0}, "structure": {"cell": {"a": 6.176, "b": 3.578, "c": 6.193, "beta": 109.52}, "sites": [["Ce", "1a", 0, 0, 0], ["Th", "1f", 0, 0.5, 0.5], ["Pu", "1e", 0.5, 0.5, 0], ["Pu", "1g", 0.5, 0, 0.5], ["N", "2m", 0.2487, 0, 0.7493], ["N", "2n", 0.2498, 0.5, 0.2503]], "relaxed_in": "r²SCAN", "starting_structure": "a calculated one from the Alexandria database"}, "ground_state": {"method": "r²SCAN", "program": "dft", "energy_above_hull_meV_per_atom": 0, "band_gap_eV": 0.0, "band_gap_with_spin_orbit_eV": 0.0, "magnetic_order": "antiferromagnetic"}, "notes_on_the_results": {"notes": ["HSE06's state is the lower of two that were found with the d or f orbitals filled differently, by 4 meV per atom.", "The remaining notes are on the crystal's structure and ground state.", "In its magnetic order, a distortion shifts atoms by up to 0.02 Å, which is averaged out in the structure that is given.", "Spin–orbit coupling takes the ground state's density of states at the Fermi level from 0.27 to 0.52 per eV per atom. So large a change may come from a sharp peak, and is then unreliable."]}, "run_times": {"this_property": ["HSE06 single point with band energies, 3 runs (16 atoms, 70 k-points, bands at 8 k-points, spin-polarised): 66 to 85 min each on 16 vCPUs, summing to 3.8 h.", "PBEsol+U single point, 3 runs (16 atoms, 8 k-points, spin-polarised): 28 to 66 s each on 4 vCPUs (Intel Xeon), summing to 2.2 min.", "PBEsol+U search for the lowest filling of the orbitals (16 atoms, 8 k-points, spin-polarised, light settings): 10 min on 4 vCPUs (Intel Xeon).", "HSE06 single point with band energies, with its SCF unconverged, 2 runs (16 atoms, 70 k-points, bands at 8 k-points, spin-polarised): 7.8 to 9.4 min each on 16 vCPUs (Intel Xeon).", "Together these used 66 vCPU-hours."]}}